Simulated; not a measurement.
{"formula": "CuFe2S3", "space_group": "Pnma", "property": "relaxed structure and ground state", "method": {"name": "revPBE", "program": "dft", "in_general": "The crystal is relaxed with density functional theory in a plane-wave PAW code, using revPBE, a GGA functional, with spin. DFT starts from a learned potential's guess (PET-MAD or PET-OMat) where that lies near the starting structure, and from the starting structure too where the guess goes far. A few collinear magnetic orders are tried wherever a moment survives, and the relaxation keeps the starting symmetry unless such an order lowers it. All this is at 0 K, for perfectly ordered crystals, without zero-point energy, spin–orbit coupling, a Hubbard U or long-range dispersion forces."}, "structure": {"cell": {"a": 6.311, "b": 11.083, "c": 6.435}, "sites": [["Cu", "4c", 0.1236, 0.25, 0.0785], ["Fe", "8d", 0.134, 0.0853, 0.5805], ["S", "4c", 0.2573, 0.25, 0.4122], ["S", "8d", 0.228, 0.5846, 0.4032]], "relaxed_in": "revPBE", "starting_structure": "a measured one from the Crystallography Open Database", "before_relaxation": {"space_group": "Pnma", "cell": {"a": 6.22, "b": 11.1, "c": 6.46}, "sites": [["Cu", "4c", 0.1227, 0.25, 0.0836], ["Fe", "8d", 0.1366, 0.0871, 0.5852], ["S", "4c", 0.2577, 0.25, 0.4143], ["S", "8d", 0.233, 0.5846, 0.4116]]}}, "values": {"volume_Å3_per_atom": 18.75, "density_g_per_cm3": 4.01, "formation_energy_eV_per_atom": -0.357, "band_gap_eV": 0.34, "least_direct_gap_eV": 0.36, "magnetic_order": "antiferromagnetic", "net_spin_moment_μB_per_formula_unit": 0.0, "largest_atomic_spin_moment_μB": 2.89}, "measured": ["Measured at an unlisted temperature: a = 6.220 Å, b = 11.100 Å and c = 6.460 Å (McCammon et al., American Mineralogist 77, 937, 1992; COD 9001495). The relaxed volume is 0.9% larger. In the measured cell, the relaxed fractional coordinates put every atom within 0.07 Å of its measured place."], "notes_on_the_results": {"notes": ["Relaxed CuFe₂S₃: space group Pnma, 24 atoms in the primitive cell, 18.75 Å³ per atom, 4.01 g/cm³", "Neighbours: Cu has 4 S (2 at 2.31 and 2 at 2.35 Å) [CuS₄ tetrahedron, angles 103 to 114°]. Fe has 4 S at 2.25 to 2.29 Å and 1 Fe at 2.74 Å [FeS₄ tetrahedron]. S1 has 2 Fe at 2.26 Å and 2 Cu at 2.31 Å. S2 has 3 Fe (1 at 2.25, 1 at 2.28 and 1 at 2.29 Å) and 1 Cu at 2.35 Å. The shortest Cu–Fe distance is 3.69 Å and Cu–Cu 3.85 Å.", "Formation energy: −0.357 eV per atom, from fcc Cu (space group Fm-3m), ferromagnetic bcc Fe (space group Im-3m) and orthorhombic S₈ (space group Fddd).", "Magnetism: antiferromagnetic, with no net moment. Spins are parallel out to 2.74 Å, and opposed in all of the Fe–Fe pairs at 3.65 Å and in all at 3.84 Å. The moments within atomic spheres, whose radii are about 0.4 of each atom's shortest bond and so grow with it, are Fe ±2.89 μB.", "This is the lowest state found from 50 collinear starts. On one structure close to the final one, rougher runs with fewer k-points give the states these energies in meV per Fe, by the share of Fe–Fe pairs that are opposed: this order (none at 2.74 Å, all at 3.65 Å and all at 3.84 Å), −436; none at 2.74 Å, none at 3.65 Å and all at 3.84 Å, −335; all at 2.74 Å, all at 3.65 Å and none at 3.84 Å, −301; all at 2.74 Å, all at 3.65 Å and half at 3.84 Å, −294; parallel, 0. With each relaxed and with the full k-points, this state lies 413 meV per Fe below parallel spins. The list leaves out further states, from −276 up. In the list, the states at −301, −294 and 0 are metals.", "Band gap (revPBE): 0.34 eV, indirect, from the zone-boundary point k = (0, 0.5, 0.5) to a point near k = (0.36, 0.04, 0.1). The least direct gap is 0.36 eV, at the zone-boundary point k = (0, 0.5, 0.5). Here k is in the reciprocal axes of the conventional cell."]}, "run_times": {"this_calculation": ["revPBE single point, 6 runs (24 atoms): from 12 s (90 k-points, light settings) to 48 s (64 k-points, spin-polarised, light settings) on 4 vCPUs (AMD EPYC), summing to 3.3 min.", "revPBE single point, 40 runs (spin-polarised): from 11 s (24 atoms, 64 k-points, light settings) to 2.1 min (24 atoms, 90 k-points, light settings) on 16 vCPUs, summing to 33 min.", "revPBE relaxation, 4 runs (24 atoms, 90 k-points, spin-polarised): from 27 s (6 steps) to 61 s (7 steps) on 16 vCPUs, summing to 3.4 min.", "revPBE single point, 10 runs (24 atoms, 90 k-points, spin-polarised, light settings): 4.0 to 25 min each on 16 vCPUs, summing to 2.6 h.", "revPBE single point with band energies, 2 runs (24 atoms, 90 k-points, spin-polarised): 74 s (bands at 102 k-points) and 2.1 min (bands at 119 k-points) on 16 vCPUs (Intel Xeon).", "Together these used 53 vCPU-hours."]}}